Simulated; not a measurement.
{"fragment": "RuH(PF3)4", "formula": "RuP4HF12", "face": "CsCl-type RuSi(110)", "about": "Part of a network of reactions for the thermal atomic layer deposition of RuSi on itself. The slab was cut from the crystal at rev-vdW-DF2's lattice (a = 2.931 Å), and is 6.3 Å thick, with its lowest 50% of atoms held and Ru and Si outermost. In rev-vdW-DF2 it had the lowest surface energy of 8 endings of 5 low-index faces that aren't polar, each in its smallest cell, at chemical potentials midway between those of the film's equilibria with its two neighbouring solids. In rev-vdW-DF2's tests of this slab with Cl, CO and an adatom, a finer k-mesh than the energies' moved an energy of adsorption by up to 0.03 eV (1.5%), a wider cell (where the site was the same) by 0.02 eV (1.1%), and more held layers by 0.04 eV (2.2%), where the percentages are of those energies' mean size. The film is taken to be this form of the crystal, though it may grow in another, or be amorphous.", "method": "Plane-wave PAW DFT. rev-vdW-DF2 made the structures and vibrations, from starts that learned potentials proposed, and r²SCAN+rVV10, optB88-vdW and RPBE are single points on those structures. optB88-vdW is close kin to rev-vdW-DF2, so their agreement shows little, and RPBE has no dispersion, so it binds large fragments too weakly. A star marks what is adsorbed. Each fragment is alone in its cell on a clean face, where a film that grows is crowded and rough. Energies are electronic, with no zero-point energy unless they say so. The slab is Ru56Si56, with its lowest 56 atoms held, in a cell of 1.70 nm² by 25 Å, with a dipole correction. Its k-mesh is 2×2 shifted for structures and 3×3 for energies, which are extrapolated from a Gaussian smearing of 0.2 eV. Each energy had a search for lower electronic states. rev-vdW-DF2's also tested for a magnet, and the other methods have spin only where it found one. Free molecules and solids were relaxed in rev-vdW-DF2 too, in cells and meshes of their own, and each method has one cutoff for them and the slab. Atoms count as bonded within 1.22 times the sum of their covalent radii plus 0.1 Å, and hollows of different stacking aren't told apart. Wavenumbers are with the slab held still, so by the reduced mass the stretch of a bond to one of its atoms is too low, by up to about half where that atom is much the lighter.", "search": "The learned potential PET-MAD relaxed 112 starts, which were made by docking it at random sites. It then tried 96 changes to the lowest. Another learned potential relaxed 144 more starts. DFT relaxed 4 of the proposed structures.", "known_errors": ["Against 9 binding energies of H, O and small molecules on Ru, Rh and Ir, derived from measurements, the mean absolute error was 0.33 eV (29% of the mean size) in rev-vdW-DF2, 0.49 (43%) in r²SCAN+rVV10, 0.33 (29%) in optB88-vdW and 0.29 (25%) in RPBE. In rev-vdW-DF2, all of them were too strong. RPBE's error is mostly that of NH₃ and two alkanes, which it binds too weakly or not at all. In rev-vdW-DF2, 7 differences between them of over 0.2 eV (0.61 on average) were 25% off, and 100% had the right sign. So rev-vdW-DF2 missed our pass mark (0.2 eV and 25%, with differences under 50% off and 85% right in sign). Trends between faces are barely tested. No measured case had a halogen, a precursor or a large ligand, or was on Mo or a compound.", "In all 26 whole reactions that were checked against tabulated enthalpies (of metal halides, carbonyls and RuO₄), all four methods put the way from the gaseous precursor to the film too far uphill, by a mean 1.6 to 1.9 eV a molecule (47% to 57% of the mean size). Their spread doesn't show this error, and how it's shared among the steps is unknown.", "A random 75 early fragments were searched again, about three times as hard and from another seed. In rev-vdW-DF2 that found a state over 0.1 eV lower (3% of a mean formation energy) in 6 of them, by at most 0.8 eV. The larger ones among them had had about 50 to 65 starts on PET-MAD, where later ones have 112."], "first_starts_that_became_something_else_on_PET-MAD": {"RuH(PF2)2(PF3)2* + 2 F*": 21, "RuH(PF2)(PF3)3* + F*": 19, "RuH(PF3)3* + PF3*": 11, "RuH(PF2)(PF3)2* + PF3* + F*": 6, "others": 29}, "formation_energy_eV": {"reaction": "Ru(solid) + 12 HF(g) + 4 PH3(g) → RuH(PF3)4* + 11.5 H2(g)", "rev-vdW-DF2": -8.51, "r²SCAN+rVV10": -9.81, "optB88-vdW": -9.19, "RPBE": -4.73, "range": "5.08 eV, 63% of their mean size (1.30 eV without RPBE)", "signs": "agree"}, "in_rev-vdW-DF2": {"bonded": "H to 1 Ru", "bonds_to_the_slab_Å": {"H18–Ru(s)": [1.81]}, "own_bonds_Å": {"Ru1–P3": 2.23, "F2–P3": 1.58, "P3–F4": 1.58, "P3–F5": 1.57, "Ru1–P7": 2.25, "F6–P7": 1.58, "P7–F8": 1.58, "P7–F9": 1.58, "Ru1–P11": 2.29, "F10–P11": 1.57, "P11–F12": 1.58, "P11–F13": 1.57, "Ru1–P15": 2.29, "F14–P15": 1.57, "P15–F16": 1.57, "P15–F17": 1.58, "Ru1–H18": 1.82}, "bader_charge_e": -0.15, "bader_charges_e": {"Ru1": 0.1, "F2": -0.79, "P3": 2.43, "F4": -0.79, "F5": -0.78, "F6": -0.8, "P7": 2.35, "F8": -0.79, "F9": -0.8, "F10": -0.81, "P11": 2.37, "F12": -0.79, "F13": -0.81, "F14": -0.81, "P15": 2.36, "F16": -0.81, "F17": -0.79}, "work_function_eV": {"clean": 5.13, "with_it": 5.01}, "d_band_centre_of_the_bonded_atoms_when_clean_eV": -1.32, "largest_move_of_a_slab_atom_Å": 0.11, "wavenumbers_cm-1": "13 20 26 37 46 50 52 65 77 79 80 99 108 113 120 168 179 181 188 193 199 203 210 221 267 293 300 327 329 349 359 371 374 381 395 465 479 480 481 504 788 792 799 804 806 823 824 846 847 855 861 870 1027 1293", "poses_and_their_eV_above_it_on_the_structures_mesh": [["H to 1 Ru", 0.0], ["Ru to 2 Ru and 1 Si; H to 1 Si", 0.21]], "structure_Å": "Ru1 0.00 0.00 2.76; F2 1.45 2.50 4.36; P3 1.30 0.93 4.32; F4 2.84 0.57 4.34; F5 0.99 0.70 5.84; F6 -1.83 -2.79 3.24; P7 -1.72 -1.24 3.51; F8 -1.83 -1.32 5.09; F9 -3.22 -0.84 3.25; F10 -0.88 3.29 2.91; P11 -1.34 1.81 3.18; F12 -1.54 1.97 4.74; F13 -2.86 1.91 2.82; F14 0.89 -3.33 2.81; P15 1.29 -1.85 3.17; F16 2.83 -1.90 2.89; F17 1.37 -2.09 4.73; H18 1.22 0.89 1.75; Ru(s) 1.18 0.87 -0.06"}, "doubts": ["Some of these results are doubtful; see the notes after them."], "notes_on_the_results": {"doubts": ["In DFT 1 of its 4 starts didn't stay whole, and the lowest of those became RuH(PF3)3* + PF3*, so this minimum may be a high and short-lived one, whose energy is no guide to how strongly the face binds it."]}, "run_times": ["a search for a fragment's poses with the learned potential PET-MAD (130 atoms): 2,063 s on 16 vCPUs (Intel Xeon).", "relaxations with a learned potential, and not DFT (130 atoms): 27 s on one shared H100.", "rev-vdW-DF2 relaxation of a slab, 5 runs (112 to 130 atoms): 51 to 786 s each on 16 vCPUs (AMD EPYC, Intel Xeon).", "rev-vdW-DF2 single point on a slab, with a search for lower electronic states, 3 runs (112 to 130 atoms): 32 to 483 s each on 16 vCPUs (AMD EPYC).", "r²SCAN+rVV10 single point on a slab, with a search for lower electronic states, 2 runs (112 to 130 atoms): 232 to 260 s each on 16 vCPUs (AMD EPYC).", "optB88-vdW single point on a slab, with a search for lower electronic states, 2 runs (112 to 130 atoms): 64 to 374 s each on 16 vCPUs (AMD EPYC, Intel Xeon).", "RPBE single point on a slab, with a search for lower electronic states, 2 runs (112 to 130 atoms): 51 to 121 s each on 16 vCPUs (AMD EPYC, Intel Xeon).", "rev-vdW-DF2 force constants of an adsorbate by finite differences in the DFT code, 3 runs (130 atoms): 2,013 to 2,194 s each on 16 vCPUs (Intel Xeon)."]}